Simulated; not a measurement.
{"formula": "FeNiRhCu", "space_group": "F-43m", "property": "plasma frequency and Fermi velocity", "method": {"name": "r²SCAN", "program": "The DFT code and BoltzTraP2 26.3.1", "known_error": "In our tests on 28 metals, its plasma frequencies missed the measured ones by 13% in the median and were mostly too high, most of all in the magnets Fe and FeSn, at 1.7 and 2.6 times the measured."}, "notes": ["BoltzTraP2 interpolated the bands from 145 irreducible k-points. The sums over the Fermi surface are at 300 K, without spin–orbit coupling. The plasma frequency is Drude's, unscreened. All electrons are taken to have one mean free path λ, which isn't calculated. Correlations that make electrons heavier are left out.", "These are the figures of the magnetic order that is given, and can change much with that order.", "The remaining notes are on the crystal's structure and ground state.", "r²SCAN puts the magnetic metals Cr, Fe and Co too low in energy beside many of their compounds, so one that has been made can seem unstable, most of all where that element is among its competing phases.", "r²SCAN can give a metal moments that are too large, or that the real one lacks, and can choose the wrong order."], "structure": {"cell": {"a": 5.791}, "sites": [["Fe", "4a", 0, 0, 0], ["Ni", "4c", 0.25, 0.25, 0.25], ["Rh", "4d", 0.75, 0.75, 0.75], ["Cu", "4b", 0.5, 0.5, 0.5]], "relaxed_in": "r²SCAN", "starting_structure": "a calculated one from the Alexandria database"}, "values": {"plasma_frequency_eV": 4.77, "rms_fermi_velocity_1e5_m_per_s": 5.7, "resistivity_times_mean_free_path_1e-16_ohm_m2": 14.3, "spin_polarisation_of_current_percent": 65}, "ground_state": {"method": "r²SCAN", "program": "dft", "energy_above_hull_meV_per_atom": 61, "magnetic_order": "ferromagnetic"}, "notes_on_the_results": {"notes": ["The mean plasma frequency is 4.33 eV for the majority spin and 1.99 eV for the minority spin, which add in squares. In these sums the two spins have 0.12 and 0.21 states per eV and atom, with root-mean-square velocities of 8.61 and 2.97 × 10⁵ m/s. With one relaxation time, the current's spin polarisation is 65%, in favour of the majority spin."]}, "run_times": {"this_property": ["r²SCAN single point with band energies, 3 runs (4 atoms, 16×16×16 k-mesh, spin-polarised): from 22 s (bands at 56 k-points) to 41 s (bands at 320 k-points) on 4 vCPUs (AMD EPYC), summing to 87 s.", "BoltzTraP2, band interpolation and Boltzmann transport, 2 runs (4 atoms): 17 s (9 bands, 145 irreducible k-points) and 22 s (7 bands, 56 irreducible k-points) on 4 vCPUs (AMD EPYC).", "Together these used 8.4 vCPU-minutes."]}}